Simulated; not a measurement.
{"formula": "ScVSi", "space_group": "P4/nmm", "property": "Bader charges", "method": {"name": "r²SCAN, with Bader's analysis of the density", "program": "our DFT code", "known_error": "In our tests on over 100 crystals, our DFT code's and VASP's mean charges of an element differed by 0.01 e in the median, and by about 0.3 e at most, in perchlorates, where our DFT code's match a calculation with all the electrons."}, "notes": ["A Bader charge is not an oxidation state: in a salt it's usually smaller, and in an alloy it also counts how the atoms share the space.", "Our own script averages the atoms' charges, and gives any maximum of the density on a bond between two like atoms of a non-metal or metalloid to those atoms.", "Electrons between the atoms, as in an electride, count as an atom's unless the density has a maximum there."], "caution": "The crystal's structure or ground state is in some doubt; see the notes after the results.", "values": {"mean_charges_e": {"Sc": 1.48, "V": 0.54, "Si": -2.02}, "mean_basin_volumes_Å3": {"Sc": 11.8, "V": 12.5, "Si": 25.4}}, "structure": {"origin_choice": 2, "cell": {"a": 3.722, "c": 7.175}, "sites": [["Sc", "2c", 0.25, 0.25, 0.3506], ["V", "2a", 0.75, 0.25, 0], ["Si", "2c", 0.25, 0.25, 0.7588]], "relaxed_in": "r²SCAN", "starting_structure": "a calculated one from the Alexandria database"}, "ground_state": {"method": "r²SCAN", "program": "our DFT code", "energy_above_hull_meV_per_atom": 2, "magnetic_order": "ferromagnetic", "kind_of_order_is_decided_in_this_method": false}, "notes_on_the_results": {"notes": ["The remaining notes are on the crystal's structure and ground state.", "The magnetic order is undecided, since the lowest states are too close to rank with confidence. DFT often gives a metal weak moments that the real one lacks, so this one's may not be real."]}, "run_times": {"this_property": ["Our DFT code, r²SCAN single point with Bader charges (6 atoms, 968 k-points, spin-polarised): 49 s on 4 vCPUs (AMD EPYC)."]}}